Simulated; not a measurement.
{"formula": "Ca3AgIn2", "space_group": "Cmmm", "property": "plasma frequency and Fermi velocity", "method": {"name": "r²SCAN", "program": "The DFT code and BoltzTraP2 26.3.1", "known_error": "In our tests on 28 metals, its plasma frequencies missed the measured ones by 13% in the median and were mostly too high, most of all in the magnets Fe and FeSn, at 1.7 and 2.6 times the measured."}, "notes": ["BoltzTraP2 interpolated the bands from 1413 irreducible k-points. The sums over the Fermi surface are at 300 K, without spin–orbit coupling. The plasma frequency is Drude's, unscreened. All electrons are taken to have one mean free path λ, which isn't calculated. Correlations that make electrons heavier are left out."], "values": {"plasma_frequency_eV": 5.45, "rms_fermi_velocity_1e5_m_per_s": 7.85, "resistivity_times_mean_free_path_1e-16_ohm_m2": 13.8, "lowest_plasma_frequency_eV": 5.12, "highest_plasma_frequency_eV": 5.81, "resistivity_times_mean_free_path_along_best_axis_1e-16_ohm_m2": 11.7, "resistivity_times_mean_free_path_along_worst_axis_1e-16_ohm_m2": 15.4}, "structure": {"cell": {"a": 5.341, "b": 16.046, "c": 3.803}, "sites": [["Ca", "2a", 0, 0, 0], ["Ca", "4i", 0, 0.3419, 0], ["Ag", "2c", 0.5, 0, 0.5], ["In", "4j", 0, 0.1737, 0.5]], "relaxed_in": "r²SCAN", "starting_structure": "a calculated one from the Alexandria database"}, "ground_state": {"method": "r²SCAN", "program": "dft", "energy_above_hull_meV_per_atom": 15, "magnetic_order": "none"}, "notes_on_the_results": {"notes": ["The plasma frequency is 5.81 eV along c, 5.40 along b and 5.12 along a, with a root mean square of 5.45. On their own k-mesh, these sums have 0.50 states per eV and atom at the Fermi level.", "The resistivity times λ is 11.7 × 10⁻¹⁶ Ω m² along c, 14.8 along b and 15.4 along a, with a harmonic mean of 13.8."]}, "run_times": {"this_property": ["r²SCAN single point with band energies (6 atoms, 270 k-points, bands at 85 k-points): 18 s on 4 vCPUs (AMD EPYC).", "r²SCAN single point with band energies, 6 runs (6 atoms, 270 k-points): from 8 s (bands at 215 k-points) to 18 s (bands at 1,413 k-points) on 16 vCPUs (AMD EPYC), summing to 67 s.", "BoltzTraP2, band interpolation and Boltzmann transport, 4 runs (6 atoms, 4 bands): from 8 s (85 irreducible k-points) to 15 s (1,413 irreducible k-points) on 4 vCPUs (AMD EPYC), summing to 40 s.", "Together these used 22 vCPU-minutes."]}}